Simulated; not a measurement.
{"formula": "TlCo(SO4)2", "space_group": "C2/m", "property": "Bader charges", "method": {"name": "r²SCAN+U (U = 2.3 eV on Co), with Bader's analysis of the density", "program": "our DFT code", "known_error": "In our tests on over 100 crystals, our DFT code's and VASP's mean charges of an element differed by 0.01 e in the median, and by about 0.3 e at most, in perchlorates, where our DFT code's match a calculation with all the electrons."}, "notes": ["A Bader charge is not an oxidation state: in a salt it's usually smaller, and in an alloy it also counts how the atoms share the space.", "Our own script averages the atoms' charges, and gives any maximum of the density on a bond between two like atoms of a non-metal or metalloid to those atoms.", "The values leave out spin–orbit coupling.", "The remaining notes are on the crystal's structure and ground state.", "In our tests on oxides, the gap in r²SCAN with a U missed measured ones by 0.5 eV on average, and was about as often too wide as too narrow.", "r²SCAN+U can choose the wrong magnetic order, or give one to a crystal that really has none."], "caution": "The crystal's structure or ground state is in some doubt; see the notes after the results.", "structure": {"cell": {"a": 8.111, "b": 5.189, "c": 8.137, "beta": 96.26}, "sites": [["Tl", "2a", 0, 0, 0], ["Co", "2c", 0, 0, 0.5], ["S", "4i", 0.3758, 0, 0.6886], ["O", "4i", 0.2436, 0, 0.549], ["O", "4i", 0.3174, 0, 0.8508], ["O", "8j", 0.0173, 0.2678, 0.3273]], "relaxed_in": "r²SCAN+U (U = 2.3 eV on Co)", "starting_structure": "a calculated one from the Alexandria database"}, "values": {"mean_charges_e": {"Tl": 0.9, "Co": 1.88, "S": 4.09, "O": -1.37}, "mean_basin_volumes_Å3": {"Tl": 30.4, "Co": 7.5, "S": 3.6, "O": 15.0}}, "ground_state": {"method": "r²SCAN+U", "program": "our DFT code", "energy_above_hull_meV_per_atom": 39, "magnetic_order": "antiferromagnetic", "kind_of_order_is_decided_in_this_method": false}, "notes_on_the_results": {"notes": ["The basins leave out 3% of the cell, where the density is under 0.001 electrons per bohr³.", "The remaining notes are on the crystal's structure and ground state.", "In its magnetic order, a distortion shifts atoms by up to 0.01 Å, which is averaged out in the structure that is given."]}, "run_times": {"this_property": ["Our DFT code, r²SCAN+U single point with Bader charges (24 atoms, 128 k-points, spin-polarised): 1.9 min on 16 vCPUs (Intel Xeon)."]}}